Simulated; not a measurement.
{"formula": "PbSe", "space_group": "Fm-3m", "property": "infrared spectrum", "method": {"name": "r²SCAN+rVV10, from the harmonic vibrations at Γ and the Born charges, with the response to a field in r²SCAN", "program": "dft", "known_error": "In our tests of r²SCAN on 200 measured infrared and Raman lines of 41 crystals, half of the frequencies were within 1.6% and nine in ten within 7%, soft ones worst, but no intensity was compared with a measurement."}, "notes": ["By symmetry, the optical modes are T1u, seen in infrared spectra alone.", "The lines are at their harmonic, transverse frequencies. Stability away from Γ wasn't calculated. Intensities are areas, averaged over directions and for a mole of the formula as it's written. A relative one has the largest as 100. Only the main shares of the kinetic energy are given.", "The remaining notes are on the crystal's structure and ground state.", "Without spin–orbit coupling, the gap in r²SCAN+rVV10 of a compound of Pb, Bi or Po can be far wider than the real one, as it is in PbTe and Bi₂Te₃.", "With spin–orbit coupling a gap in r²SCAN+rVV10 is usually too narrow, so it needn't be nearer the real one than the gap without."], "caution": "Some of these results are doubtful; see the notes after them.", "values": {"infrared_active_lines": 1, "strongest_line_cm-1": 44, "its_intensity_km_per_mol": 1206, "total_intensity_km_per_mol": 1206, "highest_polar_longitudinal_frequency_cm-1": 148, "lines": [{"frequency_cm-1": 44, "symmetry": "T1u", "relative_intensity": 100, "raman_active": false, "kinetic_energy": "Se 72%, Pb 28%"}]}, "measured": ["Measured: zone-centre LO phonon 133 cm⁻¹ (NaCl type, 300 K)."], "structure": {"cell": {"a": 6.139}, "sites": [["Pb", "4a", 0, 0, 0], ["Se", "4b", 0.5, 0.5, 0.5]], "relaxed_in": "r²SCAN+rVV10", "starting_structure": "a calculated one from the Materials Project"}, "ground_state": {"method": "r²SCAN+rVV10", "program": "dft", "energy_above_hull_meV_per_atom": 0, "magnetic_order": "none"}, "notes_on_the_results": {"notes": ["The Born charges, as means over directions and each element's atoms, are 4.85 for Pb and −4.85 for Se. A flat surface's strongest phonon polariton, at which the permittivity is −1, lies at 144 cm⁻¹.", "Spin–orbit coupling closes the gap in r²SCAN+rVV10, so these values, which leave it out, may be far off.", "The remaining notes are on the crystal's structure and ground state.", "The crystal's relaxation began in space group Pnma with 8 atoms in the primitive cell, and ended within 0.03 Å of the higher symmetry of space group Fm-3m.", "An estimate puts this formula's other structure higher. It rests on a stored DFT result in the DFT code's r²SCAN+rVV10."]}, "run_times": {"this_property": ["r²SCAN+rVV10 finite-difference Γ-point phonons with their ground state (2 atoms, 9×9×9 k-mesh): 26 s on 4 vCPUs (AMD EPYC).", "r²SCAN+rVV10 finite-difference Γ-point phonons with their ground state (2 atoms, 14×14×14 k-mesh): 18 s on 16 vCPUs (AMD EPYC).", "r²SCAN DFPT permittivity and Born charges with their ground state (2 atoms, 9×9×9 k-mesh, 12×12×12 k-mesh for the field's response in a reduced basis): 63 s on 4 vCPUs (AMD EPYC).", "Together these used 11 vCPU-minutes."]}}